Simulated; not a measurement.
{"property": "migration barrier, by several methods", "host": "La2O3", "host_structure": "hexagonal", "defect": "interstitial Cu", "charge": 1, "unpaired_electrons": 0, "definition": "The highest point of the lowest path that was found on which the guest can travel without end in at least one direction, counted from the defect's lowest form (a form is a relaxed local minimum), at a fixed charge and spin. As for diffusion in equilibrium, the path needn't pass through that form, though a guest that starts there has to get out of it first. The guest may take a host atom's site while that atom stays beside it (within 3.3 Å for the lowest form, unless the path has a lower one, and about 4.7 Å on the way, or 0.3 Å more in the larger cell). It leaves out the energy to form the defect, and any trapping at others. That path is r²SCAN's, for travel within the (0 0 1) plane. A rough first look in r²SCAN tried the charges +2, +1 and 0. This one was taken as the lowest of those over part of the gap. It needn't be the stable one at a given Fermi level.", "in_every_method": "The structures are r²SCAN's, in fixed supercells on the host's r²SCAN lattice, and the other methods' values are at those. A method shares the doubts of those that it builds on. There is no zero-point, thermal or spin–orbit term, and the two functionals have no added dispersion term. The values are for supercells with no spin polarisation, and a state with opposite moments on two parts of the defect can be lower. A charged cell has a uniform background, and no correction, which would nearly cancel in a barrier.", "check_against_measurements": "The only measured barriers of interstitials in oxides were of H, Li and He in TiO₂, SnO₂ and In₂O₃. The methods agreed far better with each other than with those. The search can miss a lower form or path, which no later method would mend, and a measured barrier can include trapping or be along a harder direction.", "methods": [{"method": "r²SCAN", "program": "dft", "how": "Plane-wave PAW DFT, on the host's r²SCAN lattice, with the supercell fixed and all atoms free. Forms were relaxed from many starts and joined by climbing-image elastic bands, in r²SCAN at 420 eV, in 90 sites with one mean-value k-point. The search then went on from its low forms and hops in 240 sites with the Γ point. In all it took 76 relaxations and 102 bands in r²SCAN. r²SCAN's barrier is from single points on the deciding structures, at 520 eV with one mean-value k-point. Those runs were made earlier, and aren't among the times below.", "known_error": "It missed 5 measured barriers in oxides by 0.42 eV on average (at worst 1.16 too low).", "barrier_eV": 0.29}, {"method": "HSE06", "program": "dft", "how": "r²SCAN's value, plus the change from r²SCAN to HSE06 in self-consistent single points, in 90 sites at 520 eV with one mean-value k-point.", "known_error": "It missed 5 measured barriers in oxides by 0.44 eV on average (at worst 1.17 too low).", "barrier_eV": 0.3}, {"method": "RPA+ on r²SCAN's orbitals", "program": "dft", "how": "r²SCAN's value, plus the change from r²SCAN to exact exchange with random-phase correlation and a local short-range correction, evaluated once on r²SCAN's orbitals. That is for the whole cell of 90 sites at 500 eV, without the cores' correlation, at the one k-point (½, ½, 0).", "known_error": "It missed 5 measured barriers in oxides by 0.47 eV on average (at worst 1.16 too low). Another k-point moved its change by up to 0.24 eV in a test with a small gap, and by 0.03 or less in four others.", "barrier_eV": 0.48, "each_run_with_its_scf": ["35.1 minutes on 32 vCPUs, with 27 GiB", "35.9 minutes on 32 vCPUs, with 27 GiB"]}, {"method": "RPA+ on HSE06's orbitals", "program": "dft", "how": "HSE06's value, plus the change from HSE06 to exact exchange with random-phase correlation and a local short-range correction, evaluated once on HSE06's orbitals. That is for the whole cell of 90 sites at 500 eV, without the cores' correlation, at the one k-point (½, ½, 0).", "known_error": "It missed 5 measured barriers in oxides by 0.47 eV on average (at worst 1.16 too low). Other k-points moved its change by up to 0.05 eV in five hops in Si and Ge.", "barrier_eV": 0.48, "each_run_with_its_scf": ["42.2 minutes on 32 vCPUs, with 43 GiB", "40.3 minutes on 32 vCPUs, with 43 GiB"]}, {"method": "CCSD(T) embedded in RPA+", "program": "dft", "how": "The value in RPA+ on HSE06's orbitals, plus the change when coupled cluster with singles, doubles and perturbative triples replaces it for 50 electrons on and around 1 Cu and 4 O, in the same cell and at the same k-point. It keeps about 8 to 11 virtual natural orbitals for each occupied one, with an MP2 correction for more. The rest of the crystal stays in RPA+.", "known_error": "It missed 5 measured barriers in oxides by 0.46 eV on average (at worst 1.13 too low). A larger region or more virtual orbitals moved it by up to 0.03 eV in five simple closed-shell hops.", "barrier_eV": 0.45, "each_run_with_its_scf_and_rpa": ["86.4 minutes on 32 vCPUs, with 43 GiB", "82.5 minutes on 32 vCPUs, with 43 GiB"]}], "warnings_in_those_runs": {"correlation_precision": "With these settings, the correlated method runs partly below double precision."}, "structures": {"about": "r²SCAN's places in the smaller cell, in Å, of the atoms near the change, at the minimum and then at the saddle, where like atoms are paired by nearness. The saddle needn't lie beside the minimum, so the arrows needn't show a single hop, and an atom's periodic image may be nearer to the guest than the place that is shown. A star marks CCSD(T)'s region.", "unit_cell_ang": [[3.936, 0.0, 0.0], [-1.968, 3.408, 0.0], [0.0, 0.0, 6.124]], "supercell_ang": [[-5.904, 10.225, 0.0], [-5.904, -10.225, 0.0], [0.0, 6.817, 12.248]], "atoms": ["Cu* 0.00 0.00 0.00 → -0.96 -1.21 -0.36", "O* -1.79 -1.03 0.42 → -1.84 -1.10 1.24", "O* 0.00 -2.31 -1.40 → -0.17 -2.10 -1.74", "O* 0.00 2.06 0.42 → -0.03 2.27 0.40", "O* 1.79 -1.03 0.42 → 1.88 -1.26 0.44", "La -2.13 1.23 1.18 → -1.99 1.26 1.15", "La -3.90 -2.25 1.07 → -3.94 -2.28 1.05", "La 0.00 -2.46 1.18 → 0.22 -2.45 1.66", "La -1.96 -1.13 -2.08 → -2.17 -1.10 -2.72", "O -2.00 1.15 -1.39 → -2.00 0.87 -1.31", "O 2.00 1.15 -1.39 → 1.96 1.10 -1.37", "La 2.13 1.23 1.18 → 1.95 1.10 1.07", "La -1.93 -1.11 4.11 → -1.98 -1.10 4.02", "O 0.00 0.00 2.79 → 0.30 0.17 2.74", "O -3.94 0.02 2.51 → -4.08 0.11 2.63", "O -1.95 -3.42 2.51 → -1.95 -3.69 2.66", "O -3.89 -2.25 -1.33 → -3.80 -2.16 -1.37", "La 0.00 2.26 -2.08 → -0.04 2.19 -2.03", "La 1.96 -1.13 -2.08 → 1.97 -1.13 -2.03"]}, "run_times": ["r²SCAN single point, in the DFT code, 2 runs (91 atoms): 19 to 23 s each on 16 vCPUs (AMD EPYC).", "HSE06 single point, in the DFT code, 2 runs (91 atoms): 84 to 103 s each on 16 vCPUs (AMD EPYC).", "RPA+ single point on r²SCAN's orbitals, in the DFT code, 2 runs (91 atoms): 2,107 to 2,156 s each on 32 vCPUs (AMD EPYC).", "RPA+ single point on HSE06's orbitals, in the DFT code, 2 runs (91 atoms): 2,419 to 2,537 s each on 32 vCPUs (AMD EPYC).", "CCSD(T) within RPA+ single point on HSE06's orbitals, in the DFT code, 2 runs (91 atoms): 4,951 to 5,186 s each on 32 vCPUs (AMD EPYC)."]}